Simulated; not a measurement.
{"formula": "NaPO3", "space_group": "P2_1/c", "property": "refractive index and optical absorption", "method": {"name": "r²SCAN by independent particles, moved to HSE06's gap, without excitons, local fields, phonons or spin–orbit coupling", "program": "dft", "known_error": "In our tests on 54 crystals with direct gaps over 1.2 eV, it missed the refractive index measured below the gap by 3% on average, while Abbe numbers were about a quarter too high, and absorption near the edge was often only half the measured."}, "notes": ["The onsets share the error of HSE06's gap. In our tests on 19 crystals other than halides to which it gave over 6 eV, HSE06 missed the measured gap, mostly an edge of absorption, by 0.65 eV on average, and was usually too narrow.", "The remaining notes are on the crystal's structure and ground state.", "A real form can lie above another if it is made at high pressure or temperature. DFT can also misrank two forms, as r²SCAN puts rutile above anatase, and hcp Co above bcc.", "The gap in r²SCAN is typically 20 to 30% too narrow, by our tests."], "caution": "The crystal's structure or ground state is in some doubt; see the notes after the results.", "structure": {"cell": {"a": 6.947, "b": 6.165, "c": 13.726, "beta": 118.45}, "sites": [["Na", "4e", -0.0011, 0.1296, 0.1294], ["Na", "4e", 0.255, 0.1202, 0.493], ["P", "4e", 0.2227, 0.6364, 0.2152], ["P", "4e", 0.4275, 0.6259, 0.6093], ["O", "4e", 0.0731, 0.7071, 0.7279], ["O", "4e", 0.1259, 0.0171, 0.6198], ["O", "4e", 0.238, 0.0258, 0.0554], ["O", "4e", 0.3477, 0.5073, 0.3302], ["O", "4e", 0.4268, 0.7369, 0.7159], ["O", "4e", 0.4528, 0.7057, 0.039]], "relaxed_in": "r²SCAN", "starting_structure": "a measured one from the Crystallography Open Database"}, "values": {"refractive_index_at_long_wavelengths": 1.52, "electronic_permittivity": 2.31, "refractive_index_at_589_nm": 1.53, "birefringence_at_long_wavelengths": 0.004, "birefringence_at_589_nm": 0.005, "abbe_number": 81, "onset_of_direct_absorption_at_1_per_μm_eV": 7.94, "onset_above_band_gap_eV": 0.87, "onset_of_direct_absorption_at_10_per_μm_eV": 8.94, "direct_absorption_at_589_nm_per_μm": 0, "efficiency_of_an_ideal_solar_cell_0.5_μm_thick_by_direct_absorption_percent": 0.0}, "measured": ["Measured on NaPO3 (phase not stated): refractive index 1.478 (at 589 nm, soluble form, single index listed).", "Measured on NaPO3 (amorphous): refractive index 1.48 (at 546.1 nm)."], "ground_state": {"method": "r²SCAN", "program": "dft", "energy_above_hull_meV_per_atom": 10, "magnetic_order": "none"}, "notes_on_the_results": {"notes": ["Every transition is moved up by 1.15 eV, which makes the least direct gap 7.06 eV, as in HSE06. That is also its band gap.", "The transition across r²SCAN's least direct gap, at Γ, is weak: its Kane energy 2|p|²/m is 0.20 eV, as a mean over polarisations. The first transition at that point whose mean Kane energy is 1 eV or more lies 1.50 eV higher.", "Direct absorption that is under 1 per μm, but can still matter in a thick piece, begins at the least direct gap of 7.06 eV.", "Some polarisation reaches 1 per μm at 7.46 eV, and at 8.33 eV all of them do, a spread of 0.88 eV. The first polarisation lies along b and the last nearly perpendicular to the bc plane, 90° apart.", "Up to 14 eV, the mean ε₂, smoothed by 0.1 eV, has a peak of 2.9 at 10.9 eV.", "The remaining notes are on the crystal's structure and ground state.", "The crystal lies 10 meV per atom above another structure of this formula, one from the Materials Project in space group P-1."]}, "run_times": {"this_property": ["HSE06 single point with band energies (40 atoms, 12 k-points, bands at 7 k-points): 19 s on 16 vCPUs (AMD EPYC).", "r²SCAN single point with independent-particle optics (40 atoms, 36 k-points, 18-point k-mesh for the optics, 249 bands, k·p interpolation between the k-points): 2.6 min on 4 vCPUs (Intel Xeon 6975P-C).", "r²SCAN single point with independent-particle optics (40 atoms, 36 k-points, 1 k-point for the optics, 79 empty bands): 84 s on 4 vCPUs (Intel Xeon).", "Together these used 21 vCPU-minutes."]}}